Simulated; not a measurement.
{"formula": "Fr2MoF6", "space_group": "I4/mmm", "property": "refractive index and optical absorption", "method": {"name": "r²SCAN+U by independent particles, moved to HSE06's gap, without excitons, local fields, phonons or spin–orbit coupling", "program": "dft", "known_error": "We have no test on magnets, and in our tests on 54 other crystals with direct gaps over 1.2 eV, it missed the refractive index measured below the gap by 3% on average."}, "notes": ["In a magnet one shift for all transitions is crude, and those within an ion's own shell, which colour many such crystals, are missing.", "Spin–orbit coupling, which is left out, may change the gap and this spectrum.", "The onsets share the error of HSE06's gap. In our one test on a magnet of a 4d or 5d metal HSE06's gap was about 2 eV wider than the measured one, and in 44 magnetic insulators of 3d metals it missed by 0.7 eV on average.", "Coordinates of k are in the reciprocal axes of the conventional cell.", "The remaining notes are on the crystal's structure and ground state.", "Nearly all the compounds of Fr from which the hull is built are copies of like elements' compounds, so a missing competing phase is likelier than usual.", "The gap in r²SCAN+U may be too narrow, but a U on Mo or W can also open a gap in a crystal that is really a metal.", "r²SCAN+U can choose the wrong magnetic order, or give one to a crystal that really has none.", "With a U, an order of the d orbitals can distort a crystal far more than it really does."], "caution": "Some of these results are doubtful; see the notes after them.", "values": {"refractive_index_at_long_wavelengths": 1.56, "electronic_permittivity": 2.44, "refractive_index_at_589_nm": 1.58, "refractive_index_at_589_nm_by_polarisation": {"across c": 1.59, "along c": 1.56}, "birefringence_at_long_wavelengths": 0.024, "birefringence_at_589_nm": 0.027, "abbe_number": null, "onset_of_direct_absorption_at_1_per_μm_eV": 5.93, "onset_above_band_gap_eV": 3.61, "onset_of_direct_absorption_at_10_per_μm_eV": 5.97, "direct_absorption_at_589_nm_per_μm": 0, "efficiency_of_an_ideal_solar_cell_0.5_μm_thick_by_direct_absorption_percent": 0.0}, "structure": {"cell": {"a": 6.447, "c": 9.718}, "sites": [["Fr", "4d", 0, 0.5, 0.25], ["Mo", "2a", 0, 0, 0], ["F", "4e", 0, 0, 0.2073], ["F", "8h", 0.2132, 0.2132, 0]], "relaxed_in": "r²SCAN+U (U = 2.7 eV on Mo)", "starting_structure": "a guess, made by putting other elements into another crystal's structure, with its cell estimated from like compounds, by learned potentials and a fit to DFT's volumes"}, "ground_state": {"method": "r²SCAN+U", "program": "dft", "energy_above_hull_meV_per_atom": 0, "magnetic_order": "ferromagnetic", "kind_of_order_is_decided_in_this_method": false}, "notes_on_the_results": {"notes": ["Every transition is moved up by 0.28 eV, which makes the least direct gap 2.32 eV, as in HSE06. That is also its band gap.", "The transition across r²SCAN+U's least direct gap, at the zone-boundary point k = (0, 0, 1), is forbidden or nearly so: its Kane energy 2|p|²/m is under 0.01 eV. No transition at that point up to 3.0 eV higher has a mean Kane energy of 1 eV.", "Direct absorption that is under 1 per μm, but can still matter in a thick piece, begins at the least direct gap of 2.32 eV.", "Some polarisation reaches 1 per μm at 5.68 eV, but from 5.69 to 5.92 eV none does, and only at 7.30 eV do they all. By axis, it is first reached at 5.68 eV across c and 7.30 eV along c. In between, the strongest absorption falls back to 0.19 per μm, at 5.89 eV.", "Up to 9 eV, the mean ε₂, smoothed by 0.1 eV, has 5 peaks, of which the lowest in energy and the most prominent are 1.4 at 6.1 eV, 1.1 at 7.1 eV, 1.0 at 7.7 eV and 0.85 at 8.2 eV.", "The mean index rises by 0.0103 from 656 to 486 nm, for an Abbe number of 56.0, which doesn't count, since the crystal absorbs at or near those wavelengths.", "Sunlight (AM1.5G) offers 8.6 mA/cm² above the band gap of 2.32 eV, of which a film 500 nm thick on a mirror, with no reflection at its front, absorbs 0.0. With only the radiative loss of a perfect absorber with that gap, a film's efficiency would be 0.0%.", "A weaker band lies below the main absorption, and the onset at 1 per μm may be either's.", "The remaining notes are on the crystal's structure and ground state.", "The crystal's relaxation began in space group Fm-3m with 9 atoms in the primitive cell, and didn't keep that symmetry.", "The magnetic order is undecided, since the lowest states are too close to rank with confidence."]}, "run_times": {"this_property": ["HSE06 single point with band energies, 2 runs (9 atoms, 48 k-points, bands at 3 k-points, spin-polarised): 32 to 60 s each on 16 vCPUs (Intel Xeon).", "PBEsol+U single point, 2 runs (9 atoms, 16 k-points, spin-polarised): 5 to 17 s each on 4 vCPUs.", "PBEsol+U search for the lowest filling of the orbitals (9 atoms, 16 k-points, spin-polarised, light settings): 31 s on 4 vCPUs (AMD EPYC).", "r²SCAN+U single point with independent-particle optics, 2 runs (9 atoms, 200 k-points, spin-polarised): 23 s (1 k-point for the optics, 21 empty bands) and 5.5 min (44 empty bands, k·p interpolation between the k-points) on 16 vCPUs.", "Together these used 2.0 vCPU-hours."]}}